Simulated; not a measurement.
{"series": "The Σ25 (710)[001] symmetric tilt boundary in fcc crystals", "what_changes": "the crystal", "about": "These values are gathered from the members' own records, and the series may have further members that aren't given here. A pair of members is compared in the methods that have both. The methods disagree on it if two put it in opposite orders, each by more than any stated margin, and it's otherwise too close to tell if one is within that margin. Signs are counted likewise. A percentage is null where the mean size is within the margin. Agreement between methods doesn't show that they're right.", "quantities": [{"quantity": "the boundary's energy, in J/m²", "methods_and_checks": ["DFT at 0 K in the DFT code, on the lowest form that a search with potentials found, but for any that was set aside. r²SCAN relaxed it, and PBEsol and RPBE are single points, scaled to their own bulk volumes. The parted faces keep the boundary's repeat, with no larger reconstruction, and may keep part of the boundary. This sort missed its lab check, of clean boundaries in metals. The median of three of our higher-energy boundaries stood for a polycrystal. The energies were measured hot, and ours are at 0 K. Works of separation are unchecked."], "members": [{"member": "Al", "r²SCAN": 0.623, "PBEsol": 0.531, "RPBE": 0.47}, {"member": "Cu", "note": "Few or none of the search's random starts led straight to this form, so a lower one may well exist. The grains are distorted even in their middles (an atom's neighbours lie up to 0.13 Å from their places), so the two boundaries interact. ", "r²SCAN": 0.835, "PBEsol": 0.874, "RPBE": 0.686}, {"member": "Ir", "r²SCAN": 1.893, "PBEsol": 2.035, "RPBE": 1.722}, {"member": "Rh", "r²SCAN": 1.54, "PBEsol": 1.689, "RPBE": 1.382}], "agreement": {"margin": 0.02, "all methods": {"on_each_member's_sign": {"agree": 4, "disagree": 0}, "on_each_pair's_order": {"agree": 6, "disagree": 0}}, "PBEsol against r²SCAN": {"on_each_member's_sign": {"agree": 4, "disagree": 0}, "on_each_pair's_order": {"agree": 6, "disagree": 0}, "mean_difference": 0.0595, "mean_absolute_difference_as_percent_of_the_mean_size": 8.6, "mean_absolute_difference_in_changes_between_members_as_percent_of_their_mean_size": 18.3}, "RPBE against r²SCAN": {"on_each_member's_sign": {"agree": 4, "disagree": 0}, "on_each_pair's_order": {"agree": 6, "disagree": 0}, "mean_difference": -0.158, "mean_absolute_difference_as_percent_of_the_mean_size": 12.9, "mean_absolute_difference_in_changes_between_members_as_percent_of_their_mean_size": 1.6}}}, {"quantity": "the work of separation, in J/m²", "methods_and_checks": ["DFT at 0 K in the DFT code, on the lowest form that a search with potentials found, but for any that was set aside. r²SCAN relaxed it, and PBEsol and RPBE are single points, scaled to their own bulk volumes. The parted faces keep the boundary's repeat, with no larger reconstruction, and may keep part of the boundary. This sort missed its lab check, of clean boundaries in metals. The median of three of our higher-energy boundaries stood for a polycrystal. The energies were measured hot, and ours are at 0 K. Works of separation are unchecked."], "members": [{"member": "Al", "r²SCAN": 1.64, "PBEsol": 1.77, "RPBE": 1.34}, {"member": "Cu", "note": "Few or none of the search's random starts led straight to this form, so a lower one may well exist. The grains are distorted even in their middles (an atom's neighbours lie up to 0.13 Å from their places), so the two boundaries interact. ", "r²SCAN": 2.86, "PBEsol": 3.0, "RPBE": 1.99}, {"member": "Ir", "r²SCAN": 4.66, "PBEsol": 4.88, "RPBE": 3.78}, {"member": "Rh", "r²SCAN": 3.97, "PBEsol": 4.25, "RPBE": 3.09}], "agreement": {"margin": 0.04, "all methods": {"on_each_member's_sign": {"agree": 4, "disagree": 0}, "on_each_pair's_order": {"agree": 6, "disagree": 0}}, "PBEsol against r²SCAN": {"on_each_member's_sign": {"agree": 4, "disagree": 0}, "on_each_pair's_order": {"agree": 6, "disagree": 0}, "mean_difference": 0.192, "mean_absolute_difference_as_percent_of_the_mean_size": 5.9, "mean_absolute_difference_in_changes_between_members_as_percent_of_their_mean_size": 5.2}, "RPBE against r²SCAN": {"on_each_member's_sign": {"agree": 4, "disagree": 0}, "on_each_pair's_order": {"agree": 6, "disagree": 0}, "mean_difference": -0.733, "mean_absolute_difference_as_percent_of_the_mean_size": 22.3, "mean_absolute_difference_in_changes_between_members_as_percent_of_their_mean_size": 17.2}}}, {"quantity": "the excess volume, in Å³/Å²", "methods_and_checks": ["DFT at 0 K in the DFT code, on the lowest form that a search with potentials found, but for any that was set aside. r²SCAN relaxed it, and PBEsol and RPBE are single points, scaled to their own bulk volumes. The parted faces keep the boundary's repeat, with no larger reconstruction, and may keep part of the boundary. This sort missed its lab check, of clean boundaries in metals. The median of three of our higher-energy boundaries stood for a polycrystal. The energies were measured hot, and ours are at 0 K. Works of separation are unchecked."], "members": [{"member": "Al", "r²SCAN": 0.34}, {"member": "Cu", "note": "Few or none of the search's random starts led straight to this form, so a lower one may well exist. The grains are distorted even in their middles (an atom's neighbours lie up to 0.13 Å from their places), so the two boundaries interact. ", "r²SCAN": 0.14}, {"member": "Ir", "r²SCAN": 0.34}, {"member": "Rh", "r²SCAN": 0.28}]}]}